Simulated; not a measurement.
{"formula": "K6Si2O7", "space_group": "P2_1/c", "property": "orbital make-up of the electronic states", "method": {"name": "r²SCAN, with Löwdin's projections of the states", "program": "our DFT code", "known_error": "In our tests on 61 crystals, our DFT code and VASP agreed within 0.05 eV on a centre and 1 point on a share nine times in ten, but another choice of orbitals often changes a share by 10 to 60% of itself, and typically moves a centre by 0.1 eV, or by 0.3 for an early metal's d and 0.7 for a metal's p."}, "notes": ["Our DFT code projects the states on free atoms' orbitals, made orthogonal by Löwdin's method, and our own script averages over energy, so counts and shares are approximate.", "A shell's centre is the mean energy of the middle 80% of its filled states, over all its element's atoms, and its marks are the means around their 10% and 90% points. Its count includes its share of the bonds, so a formally empty shell has one too.", "What a shell has below the lowest energy that is counted, as in the 2s bands of N, O and F, is left out, so its count can be short.", "Energies are from the valence-band top, and states are counted down to −12 eV, or −17 for K 3p. A shell may have gaps between its marks, so its centre is a mean and needn't be a level. Weight in a distant band can pull a mark far out, and the centre too.", "The shares of the highest filled and the lowest empty state are means over any states that are degenerate with them. Those within 0.3 eV can differ, since a flatter band nearby can outweigh that state.", "The remaining notes are on the crystal's structure and ground state.", "The gap in r²SCAN is typically 20 to 30% too narrow, by our tests."], "caution": "Some of these results are doubtful; see the notes after them.", "values": {"filled_shells": {"K 3p": {"electrons_per_atom": 5.9, "centre_eV": -12.26, "lower_mark_eV": -12.8, "upper_mark_eV": -11.9}, "Si 3p": {"electrons_per_atom": 0.9, "centre_eV": -3.18, "lower_mark_eV": -5.8, "upper_mark_eV": -1.6}, "O 2p": {"electrons_per_atom": 5.2, "centre_eV": -1.68, "lower_mark_eV": -4.2, "upper_mark_eV": -0.2}}, "shares_within_0.3_eV_of_the_valence_band_top_percent": {"O 2p": 97, "the rest": 3}, "shares_within_0.3_eV_of_the_conduction_band_bottom_percent": {"O 2p": 2, "the rest": 98}, "shares_of_the_highest_filled_state_percent": {"O 2p": 97, "the rest": 3}, "shares_of_the_lowest_empty_state_percent": {"the rest": 100}}, "structure": {"cell": {"a": 6.436, "b": 8.87, "c": 10.855, "beta": 124.88}, "sites": [["K", "4e", 0.1028, 0.2179, 0.2224], ["K", "4e", 0.2931, 0.5262, 0.0454], ["K", "4e", 0.4708, 0.149, 0.0857], ["Si", "4e", 0.174, 0.636, 0.6263], ["O", "2a", 0, 0, 0], ["O", "4e", 0.0054, 0.2147, 0.4346], ["O", "4e", 0.2391, 0.5818, 0.7878], ["O", "4e", 0.4279, 0.6589, 0.6287]], "relaxed_in": "r²SCAN", "starting_structure": "a measured one from the Crystallography Open Database"}, "ground_state": {"method": "r²SCAN", "program": "our DFT code", "energy_above_hull_meV_per_atom": 0, "magnetic_order": "none"}, "notes_on_the_results": {"notes": ["The highest energy at which K 3p holds most of the states is −11.74 eV, and the next band begins 4.35 eV above that.", "The rest of the states lies in shells that aren't named, such as most elements' outer s, or in no orbital, as between the atoms. At the conduction-band bottom it is so large that the named shells are a poor description. Most metals' empty p shells aren't projected on, so their neighbours' counts and shares take in part of that weight."]}, "run_times": {"this_property": ["Our DFT code, r²SCAN single point with density of states (30 atoms, 36 k-points, 441-point k-mesh for the density of states): 60 s on 16 vCPUs (AMD EPYC)."]}}